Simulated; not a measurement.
{"formula": "TiV8Mo3", "space_group": "P3m1", "property": "Bader charges", "method": {"name": "r²SCAN, with Bader's analysis of the density", "program": "our DFT code", "known_error": "In our tests on over 100 crystals, our DFT code's and VASP's mean charges of an element differed by 0.01 e in the median, and by about 0.3 e at most, in perchlorates, where our DFT code's match a calculation with all the electrons."}, "notes": ["Sites are numbered by element in the order of the structure's list, and are given only where an element's atoms differ by 0.05 e or more.", "A Bader charge is not an oxidation state: in a salt it's usually smaller, and in an alloy it also counts how the atoms share the space.", "Our own script averages the atoms' charges, and gives any maximum of the density on a bond between two like atoms of a non-metal or metalloid to those atoms.", "Electrons between the atoms, as in an electride, count as an atom's unless the density has a maximum there."], "structure": {"cell": {"a": 4.972, "c": 7.989}, "sites": [["Ti", "1a", 0, 0, 0], ["V", "1b", "1/3", "2/3", 0.0629], ["V", "1b", "1/3", "2/3", 0.5631], ["V", "3d", 0.1639, 0.8361, 0.3149], ["V", "3d", 0.5027, 0.4973, 0.8113], ["Mo", "1a", 0, 0, 0.6231], ["Mo", "1c", "2/3", "1/3", 0.1226], ["Mo", "1c", "2/3", "1/3", 0.5027]], "relaxed_in": "r²SCAN", "starting_structure": "a calculated one from the Alexandria database"}, "values": {"mean_charges_e": {"Ti": 1.27, "V": 0.01, "Mo": -0.46}, "charges_of_unlike_sites_e": {"V1": -0.17, "V2": 0.06, "V3": 0.07, "V4": 0.0, "Mo1": -0.42, "Mo2": -0.65, "Mo3": -0.31}, "mean_basin_volumes_Å3": {"Ti": 10.7, "V": 12.8, "Mo": 19.2}}, "ground_state": {"method": "r²SCAN", "program": "our DFT code", "energy_above_hull_meV_per_atom": 74, "magnetic_order": "none"}, "run_times": {"this_property": ["Our DFT code, r²SCAN single point with Bader charges (12 atoms, 700 k-points): 97 s on 4 vCPUs (Intel Xeon)."]}}